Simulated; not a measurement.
{"material": "amorphous Mg₀.₆Ca₀.₄O₁ on 4H-SiC", "family": "amorphous insulators on GaN and silicon carbide", "design": {"channel": "4H-SiC", "host": "Mg", "guest": "Ca", "share": 0.4, "nitrogen": 0}, "what": "one periodic stack of amorphous Mg₀.₆Ca₀.₄O₁ and 4H-SiC(0001), with two interfaces", "formula": "Ca23Mg34C120H24O69Si120", "method": "Quenched from the melt with the learned potential PET-MAD, and partly relaxed in r²SCAN with the channel's inner planes held. The barriers use this stack's line-up, HSE06 edges for the channel, and dielectric-dependent PBE0 edges for the vibrating glass. The channel is two mirrored halves, whose backs are capped with hydrogen and face each other across a gap.", "check_against_measurements": {"summary": "Barriers for holes were compared with 18 photoemission values from three groups, mostly of simple oxides on GaN. A change of insulator within one group's values was 0.63 eV off, against 1.03 eV for predicting no change, but among the metal oxides alone it was hardly better than predicting no change. Barriers for electrons failed the same check (1.6 eV off, no better than no change), and oxynitrides, the interface's own dipole and the other properties are unchecked.", "properties": {"barrier for holes": {"bar": "missed, with an error in a change of 0.63 eV, where 0.5 was allowed and predicting no change gives 1.03", "least_change_taken_as_resolved": "0.65 eV"}}, "failed": {"barrier for electrons": "an error in a change of 1.63 eV, against a bar of 0.50 and 1.60 for predicting no change"}}, "known_limit": "Against 12 measured cases on GaN and SiC, ten of this method's conduction edges were within about 0.8 eV, as often high as low. MgO's was about 3 eV too low, and that of an oxide of Al and Ti 1.5 eV too high. So a change in the barrier for electrons between insulators was no better than predicting none.", "caveats": ["By our own rule, a cell is partly crystallised if its cations' strongest Bragg peak is over half a perfect crystal's. Glassy ones have 0.15 to 0.4 of it, and some lie between.", "The hybrid's gaps of these glasses can miss those of real films by about 2 eV either way. Silica's is 9.9 eV against a measured 8.9 (Afanas'ev and Stesmans, 2000), and MgO's barriers on GaN are 2.3 eV for holes and 0.1 for electrons, against a measured 1.2 and 2.8 (Supardan and colleagues, 2019)."], "why_null": "On GaN, this method put the conduction edge about 3 eV too low for MgO, and 1.5 eV too high for an oxide of Al and Ti, so it gives no barrier for electrons for insulators like those.", "quench_ps": 13.8, "partly_crystallised": false, "strongest_bragg_peak_of_the_cations": 0.213, "barriers_ev": {"electrons": null, "holes": 2.239}, "r2scan_gap_at_one_k_point_ev": 0.271, "largest_force_left_ev_angstrom": 0.098, "structure_from_learned_potential": {"lattice_angstrom": [[9.228, 5.328, 0.0], [-9.228, 5.328, 0.0], [0.0, 0.0, 48.539]], "sites_fractional": [["Si", 0.0062, 0.5027, 0.5664], ["Si", 0.1641, 0.8349, 0.5661], ["Si", 0.0013, 0.0101, 0.5652], ["Si", 0.1695, 0.3338, 0.5644], ["Si", 0.3349, 0.6689, 0.5646], ["Si", 0.3372, 0.1685, 0.5636], ["Si", 0.4997, 0.503, 0.5656], ["Si", 0.6723, 0.8386, 0.5656], ["Si", 0.5007, 0.0019, 0.5648], ["Si", 0.6678, 0.3376, 0.5651], ["Si", 0.8342, 0.6695, 0.557], ["Si", 0.8332, 0.1719, 0.5645], ["C", 0.1677, 0.6696, 0.5522], ["C", 0.3327, 0.9988, 0.5516], ["C", 0.1691, 0.1676, 0.551], ["C", 0.3356, 0.5027, 0.5516], ["C", 0.5038, 0.8358, 0.5521], ["C", 0.5039, 0.3396, 0.5516], ["C", 0.6663, 0.6685, 0.5516], ["C", 0.8342, 0.0047, 0.5517], ["C", 0.6663, 0.1712, 0.5516], ["C", 0.8372, 0.5024, 0.5525], ["C", 0.9996, 0.8393, 0.5521], ["C", 0.002, 0.336, 0.5518], ["Si", 0.1673, 0.6671, 0.5132], ["Si", 0.3332, 0.9992, 0.513], ["Si", 0.1667, 0.1668, 0.5126], ["Si", 0.3335, 0.5001, 0.5129], ["Si", 0.5006, 0.834, 0.5131], ["Si", 0.5004, 0.3343, 0.5128], ["Si", 0.6655, 0.6668, 0.5121], ["Si", 0.8333, 0.0012, 0.5129], ["Si", 0.6661, 0.1672, 0.5128], ["Si", 0.834, 0.4993, 0.5123], ["Si", 0.0009, 0.8354, 0.5122], ["Si", 0.0007, 0.334, 0.513], ["C", 0.1667, 0.5, 0.4999], ["C", 0.3333, 0.8333, 0.4999], ["C", 0.1667, 1.0, 0.4999], ["C", 0.3333, 0.3333, 0.4999], ["C", 0.5, 0.6667, 0.4999], ["C", 0.5, 0.1667, 0.4999], ["C", 0.6667, 0.5, 0.4999], ["C", 0.8333, 0.8333, 0.4999], ["C", 0.6667, 1.0, 0.4999], ["C", 0.8333, 0.3333, 0.4999], ["C", 0.0, 0.6667, 0.4999], ["C", 0.0, 0.1667, 0.4999], ["Si", 0.1667, 0.5, 0.4608], ["Si", 0.3333, 0.8333, 0.4608], ["Si", 0.1667, 1.0, 0.4608], ["Si", 0.3333, 0.3333, 0.4608], ["Si", 0.5, 0.6667, 0.4608], ["Si", 0.5, 0.1667, 0.4608], ["Si", 0.6667, 0.5, 0.4608], ["Si", 0.8333, 0.8333, 0.4608], ["Si", 0.6667, 1.0, 0.4608], ["Si", 0.8333, 0.3333, 0.4608], ["Si", 0.0, 0.6667, 0.4608], ["Si", 0.0, 0.1667, 0.4608], ["C", 0.1667, 0.6667, 0.4478], ["C", 0.3333, 0.0, 0.4478], ["C", 0.1667, 0.1667, 0.4478], ["C", 0.3333, 0.5, 0.4478], ["C", 0.5, 0.8333, 0.4478], ["C", 0.5, 0.3333, 0.4478], ["C", 0.6667, 0.6667, 0.4478], ["C", 0.8333, 0.0, 0.4478], ["C", 0.6667, 0.1667, 0.4478], ["C", 0.8333, 0.5, 0.4478], ["C", 0.0, 0.8333, 0.4478], ["C", 0.0, 0.3333, 0.4478], ["Si", 0.1667, 0.6667, 0.409], ["Si", 0.3333, 0.0, 0.409], ["Si", 0.1667, 0.1667, 0.409], ["Si", 0.3333, 0.5, 0.409], ["Si", 0.5, 0.8333, 0.409], ["Si", 0.5, 0.3333, 0.409], ["Si", 0.6667, 0.6667, 0.409], ["Si", 0.8333, 0.0, 0.409], ["Si", 0.6667, 0.1667, 0.409], ["Si", 0.8333, 0.5, 0.409], ["Si", 0.0, 0.8333, 0.409], ["Si", 0.0, 0.3333, 0.409], ["C", 1.0, 0.5, 0.3961], ["C", 0.1667, 0.8333, 0.3961], ["C", 0.0, 0.0, 0.3961], ["C", 0.1667, 0.3333, 0.3961], ["C", 0.3333, 0.6667, 0.3961], ["C", 0.3333, 0.1667, 0.3961], ["C", 0.5, 0.5, 0.3961], ["C", 0.6667, 0.8333, 0.3961], ["C", 0.5, 1.0, 0.3961], ["C", 0.6667, 0.3333, 0.3961], ["C", 0.8333, 0.6667, 0.3961], ["C", 0.8333, 0.1667, 0.3961], ["Si", 1.0, 0.5, 0.3571], ["Si", 0.1667, 0.8333, 0.3571], ["Si", 0.0, 0.0, 0.3571], ["Si", 0.1667, 0.3333, 0.3571], ["Si", 0.3333, 0.6667, 0.3571], ["Si", 0.3333, 0.1667, 0.3571], ["Si", 0.5, 0.5, 0.3571], ["Si", 0.6667, 0.8333, 0.3571], ["Si", 0.5, 1.0, 0.3571], ["Si", 0.6667, 0.3333, 0.3571], ["Si", 0.8333, 0.6667, 0.3571], ["Si", 0.8333, 0.1667, 0.3571], ["C", 0.1667, 0.6667, 0.3441], ["C", 0.3333, 0.0, 0.3441], ["C", 0.1667, 0.1667, 0.3441], ["C", 0.3333, 0.5, 0.3441], ["C", 0.5, 0.8333, 0.3441], ["C", 0.5, 0.3333, 0.3441], ["C", 0.6667, 0.6667, 0.3441], ["C", 0.8333, 0.0, 0.3441], ["C", 0.6667, 0.1667, 0.3441], ["C", 0.8333, 0.5, 0.3441], ["C", 0.0, 0.8333, 0.3441], ["C", 0.0, 0.3333, 0.3441], ["H", 0.1667, 0.6667, 0.3221], ["H", 0.3333, 0.0, 0.3221], ["H", 0.1667, 0.1667, 0.3221], ["H", 0.3333, 0.5, 0.3221], ["H", 0.5, 0.8333, 0.3221], ["H", 0.5, 0.3333, 0.3221], ["H", 0.6667, 0.6667, 0.3221], ["H", 0.8333, 0.0, 0.3221], ["H", 0.6667, 0.1667, 0.3221], ["H", 0.8333, 0.5, 0.3221], ["H", 0.0, 0.8333, 0.3221], ["H", 0.0, 0.3333, 0.3221], ["Si", 0.0039, 0.5048, 0.9993], ["Si", 0.1655, 0.8375, 0.9984], ["Si", 0.0031, 0.0033, 0.0015], ["Si", 0.1656, 0.3347, 0.9995], ["Si", 0.3381, 0.6713, 0.0008], ["Si", 0.3312, 0.1691, 0.998], ["Si", 0.5003, 0.503, 0.9982], ["Si", 0.6698, 0.8363, 0.0001], ["Si", 0.5001, 0.0024, 0.9993], ["Si", 0.6715, 0.3379, 0.9984], ["Si", 0.8325, 0.6666, 0.9996], ["Si", 0.8336, 0.1719, 0.0006], ["C", 0.1695, 0.6716, 0.0122], ["C", 0.3327, 0.0028, 0.0118], ["C", 0.1689, 0.1705, 0.0132], ["C", 0.3339, 0.5016, 0.0124], ["C", 0.5032, 0.8374, 0.0131], ["C", 0.5015, 0.3354, 0.011], ["C", 0.6664, 0.6679, 0.0126], ["C", 0.8351, 0.004, 0.0131], ["C", 0.6659, 0.1696, 0.0126], ["C", 0.8358, 0.5019, 0.0126], ["C", 0.9995, 0.8339, 0.0128], ["C", 0.0012, 0.3374, 0.0129], ["Si", 0.1669, 0.6676, 0.0515], ["Si", 0.333, 0.0006, 0.0512], ["Si", 0.1676, 0.1676, 0.0519], ["Si", 0.3336, 0.5, 0.0516], ["Si", 0.5006, 0.8341, 0.0519], ["Si", 0.5003, 0.3336, 0.0509], ["Si", 0.6663, 0.6665, 0.0516], ["Si", 0.8334, 0.0006, 0.052], ["Si", 0.6662, 0.1674, 0.0516], ["Si", 0.8335, 0.5, 0.0515], ["Si", 0.0, 0.8331, 0.0517], ["Si", 0.0003, 0.3342, 0.0518], ["C", 0.1667, 0.5, 0.0647], ["C", 0.3333, 0.8333, 0.0647], ["C", 0.1667, 1.0, 0.0647], ["C", 0.3333, 0.3333, 0.0647], ["C", 0.5, 0.6667, 0.0647], ["C", 0.5, 0.1667, 0.0647], ["C", 0.6667, 0.5, 0.0647], ["C", 0.8333, 0.8333, 0.0647], ["C", 0.6667, 1.0, 0.0647], ["C", 0.8333, 0.3333, 0.0647], ["C", 0.0, 0.6667, 0.0647], ["C", 0.0, 0.1667, 0.0647], ["Si", 0.1667, 0.5, 0.1037], ["Si", 0.3333, 0.8333, 0.1037], ["Si", 0.1667, 1.0, 0.1037], ["Si", 0.3333, 0.3333, 0.1037], ["Si", 0.5, 0.6667, 0.1037], ["Si", 0.5, 0.1667, 0.1037], ["Si", 0.6667, 0.5, 0.1037], ["Si", 0.8333, 0.8333, 0.1037], ["Si", 0.6667, 1.0, 0.1037], ["Si", 0.8333, 0.3333, 0.1037], ["Si", 0.0, 0.6667, 0.1037], ["Si", 0.0, 0.1667, 0.1037], ["C", 0.1667, 0.6667, 0.1167], ["C", 0.3333, 0.0, 0.1167], ["C", 0.1667, 0.1667, 0.1167], ["C", 0.3333, 0.5, 0.1167], ["C", 0.5, 0.8333, 0.1167], ["C", 0.5, 0.3333, 0.1167], ["C", 0.6667, 0.6667, 0.1167], ["C", 0.8333, 0.0, 0.1167], ["C", 0.6667, 0.1667, 0.1167], ["C", 0.8333, 0.5, 0.1167], ["C", 0.0, 0.8333, 0.1167], ["C", 0.0, 0.3333, 0.1167], ["Si", 0.1667, 0.6667, 0.1556], ["Si", 0.3333, 0.0, 0.1556], ["Si", 0.1667, 0.1667, 0.1556], ["Si", 0.3333, 0.5, 0.1556], ["Si", 0.5, 0.8333, 0.1556], ["Si", 0.5, 0.3333, 0.1556], ["Si", 0.6667, 0.6667, 0.1556], ["Si", 0.8333, 0.0, 0.1556], ["Si", 0.6667, 0.1667, 0.1556], ["Si", 0.8333, 0.5, 0.1556], ["Si", 0.0, 0.8333, 0.1556], ["Si", 0.0, 0.3333, 0.1556], ["C", 1.0, 0.5, 0.1685], ["C", 0.1667, 0.8333, 0.1685], ["C", 0.0, 0.0, 0.1685], ["C", 0.1667, 0.3333, 0.1685], ["C", 0.3333, 0.6667, 0.1685], ["C", 0.3333, 0.1667, 0.1685], ["C", 0.5, 0.5, 0.1685], ["C", 0.6667, 0.8333, 0.1685], ["C", 0.5, 1.0, 0.1685], ["C", 0.6667, 0.3333, 0.1685], ["C", 0.8333, 0.6667, 0.1685], ["C", 0.8333, 0.1667, 0.1685], ["Si", 1.0, 0.5, 0.2075], ["Si", 0.1667, 0.8333, 0.2075], ["Si", 0.0, 0.0, 0.2075], ["Si", 0.1667, 0.3333, 0.2075], ["Si", 0.3333, 0.6667, 0.2075], ["Si", 0.3333, 0.1667, 0.2075], ["Si", 0.5, 0.5, 0.2075], ["Si", 0.6667, 0.8333, 0.2075], ["Si", 0.5, 1.0, 0.2075], ["Si", 0.6667, 0.3333, 0.2075], ["Si", 0.8333, 0.6667, 0.2075], ["Si", 0.8333, 0.1667, 0.2075], ["C", 0.1667, 0.6667, 0.2205], ["C", 0.3333, 0.0, 0.2205], ["C", 0.1667, 0.1667, 0.2205], ["C", 0.3333, 0.5, 0.2205], ["C", 0.5, 0.8333, 0.2205], ["C", 0.5, 0.3333, 0.2205], ["C", 0.6667, 0.6667, 0.2205], ["C", 0.8333, 0.0, 0.2205], ["C", 0.6667, 0.1667, 0.2205], ["C", 0.8333, 0.5, 0.2205], ["C", 0.0, 0.8333, 0.2205], ["C", 0.0, 0.3333, 0.2205], ["H", 0.1667, 0.6667, 0.2425], ["H", 0.3333, 0.0, 0.2425], ["H", 0.1667, 0.1667, 0.2425], ["H", 0.3333, 0.5, 0.2425], ["H", 0.5, 0.8333, 0.2425], ["H", 0.5, 0.3333, 0.2425], ["H", 0.6667, 0.6667, 0.2425], ["H", 0.8333, 0.0, 0.2425], ["H", 0.6667, 0.1667, 0.2425], ["H", 0.8333, 0.5, 0.2425], ["H", 0.0, 0.8333, 0.2425], ["H", 0.0, 0.3333, 0.2425], ["O", 0.6088, 0.5082, 0.7917], ["Mg", 0.8437, 0.0202, 0.9518], ["Mg", 0.9532, 0.8003, 0.7454], ["O", 0.2827, 0.8807, 0.668], ["Ca", 0.9997, 0.1976, 0.8876], ["O", 0.9196, 0.5576, 0.8631], ["O", 0.1374, 0.8859, 0.763], ["Mg", 0.069, 0.6537, 0.724], ["O", 0.8206, 0.9692, 0.6536], ["O", 0.0067, 0.5001, 0.5996], ["O", 0.9416, 0.0194, 0.9181], ["O", 0.6892, 0.3035, 0.7633], ["O", 0.0745, 0.1757, 0.7099], ["Ca", 0.3813, 0.7732, 0.8092], ["Ca", 0.0978, 0.3821, 0.7989], ["Mg", 0.4165, 0.4349, 0.7727], ["Ca", 0.1729, 0.4796, 0.6272], ["O", 0.2308, 0.2957, 0.9085], ["Mg", 0.9719, 0.6991, 0.8336], ["Mg", 0.0014, 0.0691, 0.6756], ["O", 0.4439, 0.7371, 0.6529], ["Mg", 0.0641, 0.7871, 0.6693], ["O", 0.2584, 0.6753, 0.9137], ["O", 0.347, 0.6809, 0.9667], ["O", 0.8563, 0.6543, 0.6539], ["O", 0.2177, 0.6106, 0.7791], ["Mg", 0.9126, 0.1187, 0.6245], ["Ca", 0.0812, 0.5286, 0.8859], ["O", 0.7521, 0.1909, 0.8323], ["O", 0.6163, 0.8187, 0.8025], ["Ca", 0.1973, 0.0859, 0.7897], ["Ca", 0.3193, 0.4986, 0.9383], ["Ca", 0.0089, 0.3413, 0.6874], ["O", 0.9121, 0.3282, 0.9069], ["Mg", 0.899, 0.3947, 0.8395], ["O", 0.8332, 0.1769, 0.9668], ["O", 0.5058, 0.0047, 0.5984], ["O", 0.0632, 0.2505, 0.6503], ["O", 0.3393, 0.6682, 0.5983], ["Ca", 0.8365, 0.0206, 0.8185], ["Mg", 0.8326, 0.4091, 0.7359], ["Ca", 0.8786, 0.8303, 0.6268], ["O", 0.0854, 0.3866, 0.8489], ["Mg", 0.7785, 0.4872, 0.784], ["O", 0.6859, 0.3449, 0.9639], ["Ca", 0.5719, 0.8422, 0.7514], ["Mg", 0.6589, 0.0651, 0.8653], ["Ca", 0.4979, 0.1709, 0.9399], ["Mg", 0.5154, 0.8467, 0.9472], ["O", 0.6733, 0.3445, 0.5994], ["O", 0.4991, 0.9989, 0.9656], ["O", 0.025, 0.4482, 0.7268], ["Mg", 0.3023, 0.477, 0.8461], ["O", 0.4874, 0.4602, 0.8584], ["O", 0.1625, 0.3297, 0.9659], ["Mg", 0.658, 0.1688, 0.6171], ["Mg", 0.2698, 0.268, 0.7258], ["Mg", 0.1815, 0.6815, 0.9497], ["O", 0.6838, 0.8258, 0.5987], ["O", 0.1448, 0.8332, 0.5988], ["Ca", 0.323, 0.8466, 0.6243], ["O", 0.4513, 0.9792, 0.8659], ["O", 0.3163, 0.4082, 0.8084], ["O", 0.467, 0.9489, 0.7733], ["Mg", 0.3205, 0.9915, 0.8417], ["Mg", 0.8662, 0.3425, 0.9451], ["O", 0.006, 0.0084, 0.9678], ["Ca", 0.6247, 0.7292, 0.8457], ["Mg", 0.6622, 0.5267, 0.9425], ["Mg", 0.2912, 0.7106, 0.6796], ["Ca", 0.5824, 0.147, 0.7977], ["O", 0.3573, 0.4746, 0.737], ["O", 0.4121, 0.1572, 0.7069], ["O", 0.3635, 0.2375, 0.7582], ["O", 0.694, 0.4084, 0.708], ["O", 0.7882, 0.8221, 0.7529], ["O", 0.7088, 0.2225, 0.6556], ["Mg", 0.0946, 0.7008, 0.7852], ["Mg", 0.7252, 0.7262, 0.7899], ["O", 0.1734, 0.3271, 0.5973], ["Mg", 0.1548, 0.1715, 0.9441], ["O", 0.4999, 0.5073, 0.9645], ["O", 0.9916, 0.7664, 0.7068], ["O", 0.9975, 0.0227, 0.5987], ["O", 0.8435, 0.7736, 0.8233], ["Ca", 0.7184, 0.5183, 0.8816], ["O", 0.938, 0.5269, 0.808], ["O", 0.509, 0.5145, 0.5998], ["O", 0.8211, 0.1741, 0.5979], ["O", 0.2808, 0.7285, 0.7198], ["O", 0.154, 0.8317, 0.9644], ["O", 0.1024, 0.9849, 0.6576], ["O", 0.1772, 0.8251, 0.8215], ["O", 0.3979, 0.1655, 0.8201], ["Ca", 0.9007, 0.0748, 0.7431], ["O", 0.3924, 0.6813, 0.8535], ["O", 0.5845, 0.8864, 0.9097], ["O", 0.0135, 0.51, 0.9652], ["O", 0.6766, 0.8484, 0.9663], ["O", 0.7769, 0.9689, 0.8639], ["O", 0.5662, 0.368, 0.9128], ["O", 0.319, 0.1662, 0.964], ["Ca", 0.201, 0.1689, 0.6263], ["Mg", 0.757, 0.8748, 0.9007], ["Mg", 0.301, 0.0681, 0.6735], ["Ca", 0.6369, 0.9712, 0.6747], ["Ca", 0.8761, 0.4738, 0.6376], ["Mg", 0.4079, 0.3443, 0.8915], ["O", 0.4322, 0.2499, 0.6515], ["Ca", 0.9657, 0.8256, 0.9377], ["Mg", 0.58, 0.269, 0.6791], ["O", 0.6966, 0.0035, 0.718], ["Mg", 0.4709, 0.3723, 0.8221], ["Mg", 0.2324, 0.5536, 0.7419], ["Mg", 0.4102, 0.8011, 0.8864], ["O", 0.7575, 0.6928, 0.9097], ["O", 0.0066, 0.1449, 0.7856], ["Ca", 0.336, 0.9545, 0.7386], ["Ca", 0.7609, 0.6341, 0.6959], ["O", 0.916, 0.6043, 0.7542], ["Mg", 0.5393, 0.2828, 0.7372], ["Mg", 0.511, 0.6926, 0.619], ["O", 0.3563, 0.1807, 0.5963], ["O", 0.8247, 0.6579, 0.9662], ["Mg", 0.506, 0.3444, 0.6166], ["O", 0.0927, 0.561, 0.6638]]}, "structure_after_r2scan": {"lattice_angstrom": [[9.228, 5.328, 0.0], [-9.228, 5.328, 0.0], [0.0, 0.0, 48.539]], "sites_fractional": [["Si", 0.0053, 0.5005, 0.5666], ["Si", 0.1623, 0.8326, 0.5658], ["Si", 0.9994, 0.0059, 0.5654], ["Si", 0.1678, 0.33, 0.565], ["Si", 0.3316, 0.6644, 0.5644], ["Si", 0.3354, 0.1651, 0.5637], ["Si", 0.4984, 0.4983, 0.5654], ["Si", 0.6688, 0.8352, 0.5653], ["Si", 0.4994, 0.9991, 0.5651], ["Si", 0.6667, 0.3343, 0.5652], ["Si", 0.8332, 0.6665, 0.5568], ["Si", 0.8324, 0.1692, 0.5647], ["C", 0.166, 0.6673, 0.5522], ["C", 0.3319, 0.9967, 0.5517], ["C", 0.1676, 0.1649, 0.5513], ["C", 0.3338, 0.4989, 0.5518], ["C", 0.5008, 0.8326, 0.5522], ["C", 0.5026, 0.3357, 0.5517], ["C", 0.665, 0.6657, 0.5516], ["C", 0.8324, 0.0018, 0.5519], ["C", 0.6655, 0.1682, 0.5519], ["C", 0.8359, 0.4995, 0.5527], ["C", 0.9982, 0.8366, 0.5519], ["C", 0.0012, 0.3337, 0.5521], ["Si", 0.167, 0.6666, 0.5132], ["Si", 0.3331, 0.9987, 0.513], ["Si", 0.1664, 0.1663, 0.5128], ["Si", 0.3331, 0.4992, 0.513], ["Si", 0.5002, 0.8337, 0.5131], ["Si", 0.5001, 0.3335, 0.5128], ["Si", 0.6655, 0.6664, 0.512], ["Si", 0.8331, 0.0009, 0.513], ["Si", 0.6657, 0.1666, 0.513], ["Si", 0.8339, 0.499, 0.5122], ["Si", 0.0004, 0.8349, 0.5121], ["Si", 0.0009, 0.3337, 0.5132], ["C", 0.1667, 0.5, 0.4999], ["C", 0.3333, 0.8333, 0.4999], ["C", 0.1667, 1.0, 0.4999], ["C", 0.3333, 0.3333, 0.4999], ["C", 0.5, 0.6667, 0.4999], ["C", 0.5, 0.1667, 0.4999], ["C", 0.6667, 0.5, 0.4999], ["C", 0.8333, 0.8333, 0.4999], ["C", 0.6667, 1.0, 0.4999], ["C", 0.8333, 0.3333, 0.4999], ["C", 0.0, 0.6667, 0.4999], ["C", 0.0, 0.1667, 0.4999], ["Si", 0.1667, 0.5, 0.4608], ["Si", 0.3333, 0.8333, 0.4608], ["Si", 0.1667, 1.0, 0.4608], ["Si", 0.3333, 0.3333, 0.4608], ["Si", 0.5, 0.6667, 0.4608], ["Si", 0.5, 0.1667, 0.4608], ["Si", 0.6667, 0.5, 0.4608], ["Si", 0.8333, 0.8333, 0.4608], ["Si", 0.6667, 1.0, 0.4608], ["Si", 0.8333, 0.3333, 0.4608], ["Si", 0.0, 0.6667, 0.4608], ["Si", 0.0, 0.1667, 0.4608], ["C", 0.1667, 0.6667, 0.4478], ["C", 0.3333, 0.0, 0.4478], ["C", 0.1667, 0.1667, 0.4478], ["C", 0.3333, 0.5, 0.4478], ["C", 0.5, 0.8333, 0.4478], ["C", 0.5, 0.3333, 0.4478], ["C", 0.6667, 0.6667, 0.4478], ["C", 0.8333, 0.0, 0.4478], ["C", 0.6667, 0.1667, 0.4478], ["C", 0.8333, 0.5, 0.4478], ["C", 0.0, 0.8333, 0.4478], ["C", 0.0, 0.3333, 0.4478], ["Si", 0.1667, 0.6667, 0.409], ["Si", 0.3333, 0.0, 0.409], ["Si", 0.1667, 0.1667, 0.409], ["Si", 0.3333, 0.5, 0.409], ["Si", 0.5, 0.8333, 0.409], ["Si", 0.5, 0.3333, 0.409], ["Si", 0.6667, 0.6667, 0.409], ["Si", 0.8333, 0.0, 0.409], ["Si", 0.6667, 0.1667, 0.409], ["Si", 0.8333, 0.5, 0.409], ["Si", 0.0, 0.8333, 0.409], ["Si", 0.0, 0.3333, 0.409], ["C", 1.0, 0.5, 0.3961], ["C", 0.1667, 0.8333, 0.3961], ["C", 0.0, 0.0, 0.3961], ["C", 0.1667, 0.3333, 0.3961], ["C", 0.3333, 0.6667, 0.3961], ["C", 0.3333, 0.1667, 0.3961], ["C", 0.5, 0.5, 0.3961], ["C", 0.6667, 0.8333, 0.3961], ["C", 0.5, 1.0, 0.3961], ["C", 0.6667, 0.3333, 0.3961], ["C", 0.8333, 0.6667, 0.3961], ["C", 0.8333, 0.1667, 0.3961], ["Si", 1.0, 0.5, 0.3571], ["Si", 0.1667, 0.8333, 0.3571], ["Si", 0.0, 0.0, 0.3571], ["Si", 0.1667, 0.3333, 0.3571], ["Si", 0.3333, 0.6667, 0.3571], ["Si", 0.3333, 0.1667, 0.3571], ["Si", 0.5, 0.5, 0.3571], ["Si", 0.6667, 0.8333, 0.3571], ["Si", 0.5, 1.0, 0.3571], ["Si", 0.6667, 0.3333, 0.3571], ["Si", 0.8333, 0.6667, 0.3571], ["Si", 0.8333, 0.1667, 0.3571], ["C", 0.1667, 0.6667, 0.3441], ["C", 0.3333, 0.0, 0.3441], ["C", 0.1667, 0.1667, 0.3441], ["C", 0.3333, 0.5, 0.3441], ["C", 0.5, 0.8333, 0.3441], ["C", 0.5, 0.3333, 0.3441], ["C", 0.6667, 0.6667, 0.3441], ["C", 0.8333, 0.0, 0.3441], ["C", 0.6667, 0.1667, 0.3441], ["C", 0.8333, 0.5, 0.3441], ["C", 0.0, 0.8333, 0.3441], ["C", 0.0, 0.3333, 0.3441], ["H", 0.1667, 0.6667, 0.3221], ["H", 0.3333, 0.0, 0.3221], ["H", 0.1667, 0.1667, 0.3221], ["H", 0.3333, 0.5, 0.3221], ["H", 0.5, 0.8333, 0.3221], ["H", 0.5, 0.3333, 0.3221], ["H", 0.6667, 0.6667, 0.3221], ["H", 0.8333, 0.0, 0.3221], ["H", 0.6667, 0.1667, 0.3221], ["H", 0.8333, 0.5, 0.3221], ["H", 0.0, 0.8333, 0.3221], ["H", 0.0, 0.3333, 0.3221], ["Si", 0.9995, 0.4997, 0.9999], ["Si", 0.1636, 0.8331, 0.998], ["Si", 0.0017, 0.0005, 0.0008], ["Si", 0.166, 0.3353, 1.0], ["Si", 0.333, 0.6656, 0.001], ["Si", 0.3326, 0.166, 0.9996], ["Si", 0.4985, 0.5002, 0.9989], ["Si", 0.668, 0.8315, 0.0009], ["Si", 0.4998, 0.996, 0.9994], ["Si", 0.6693, 0.3341, 0.9993], ["Si", 0.83, 0.663, 0.0001], ["Si", 0.8331, 0.1668, 0.0009], ["C", 0.1662, 0.6677, 0.0124], ["C", 0.3325, 0.9983, 0.0118], ["C", 0.1674, 0.1678, 0.013], ["C", 0.3331, 0.4997, 0.013], ["C", 0.5004, 0.8318, 0.0132], ["C", 0.5009, 0.3334, 0.0118], ["C", 0.665, 0.6645, 0.0132], ["C", 0.8344, 0.0001, 0.0133], ["C", 0.665, 0.1655, 0.0126], ["C", 0.8335, 0.4988, 0.0131], ["C", 0.9987, 0.8321, 0.0124], ["C", 0.9995, 0.3338, 0.0132], ["Si", 0.1663, 0.667, 0.0515], ["Si", 0.3329, 0.9993, 0.0512], ["Si", 0.1669, 0.167, 0.0517], ["Si", 0.3335, 0.4999, 0.0517], ["Si", 0.5, 0.833, 0.0519], ["Si", 0.5004, 0.3334, 0.0512], ["Si", 0.666, 0.6659, 0.0518], ["Si", 0.8337, 1.0, 0.052], ["Si", 0.6659, 0.1666, 0.0516], ["Si", 0.8331, 0.4995, 0.0517], ["Si", 0.9999, 0.833, 0.0515], ["Si", 0.0, 0.3336, 0.0518], ["C", 0.1667, 0.5, 0.0647], ["C", 0.3333, 0.8333, 0.0647], ["C", 0.1667, 1.0, 0.0647], ["C", 0.3333, 0.3333, 0.0647], ["C", 0.5, 0.6667, 0.0647], ["C", 0.5, 0.1667, 0.0647], ["C", 0.6667, 0.5, 0.0647], ["C", 0.8333, 0.8333, 0.0647], ["C", 0.6667, 1.0, 0.0647], ["C", 0.8333, 0.3333, 0.0647], ["C", 0.0, 0.6667, 0.0647], ["C", 0.0, 0.1667, 0.0647], ["Si", 0.1667, 0.5, 0.1037], ["Si", 0.3333, 0.8333, 0.1037], ["Si", 0.1667, 1.0, 0.1037], ["Si", 0.3333, 0.3333, 0.1037], ["Si", 0.5, 0.6667, 0.1037], ["Si", 0.5, 0.1667, 0.1037], ["Si", 0.6667, 0.5, 0.1037], ["Si", 0.8333, 0.8333, 0.1037], ["Si", 0.6667, 1.0, 0.1037], ["Si", 0.8333, 0.3333, 0.1037], ["Si", 0.0, 0.6667, 0.1037], ["Si", 0.0, 0.1667, 0.1037], ["C", 0.1667, 0.6667, 0.1167], ["C", 0.3333, 0.0, 0.1167], ["C", 0.1667, 0.1667, 0.1167], ["C", 0.3333, 0.5, 0.1167], ["C", 0.5, 0.8333, 0.1167], ["C", 0.5, 0.3333, 0.1167], ["C", 0.6667, 0.6667, 0.1167], ["C", 0.8333, 0.0, 0.1167], ["C", 0.6667, 0.1667, 0.1167], ["C", 0.8333, 0.5, 0.1167], ["C", 0.0, 0.8333, 0.1167], ["C", 0.0, 0.3333, 0.1167], ["Si", 0.1667, 0.6667, 0.1556], ["Si", 0.3333, 0.0, 0.1556], ["Si", 0.1667, 0.1667, 0.1556], ["Si", 0.3333, 0.5, 0.1556], ["Si", 0.5, 0.8333, 0.1556], ["Si", 0.5, 0.3333, 0.1556], ["Si", 0.6667, 0.6667, 0.1556], ["Si", 0.8333, 0.0, 0.1556], ["Si", 0.6667, 0.1667, 0.1556], ["Si", 0.8333, 0.5, 0.1556], ["Si", 0.0, 0.8333, 0.1556], ["Si", 0.0, 0.3333, 0.1556], ["C", 1.0, 0.5, 0.1685], ["C", 0.1667, 0.8333, 0.1685], ["C", 0.0, 0.0, 0.1685], ["C", 0.1667, 0.3333, 0.1685], ["C", 0.3333, 0.6667, 0.1685], ["C", 0.3333, 0.1667, 0.1685], ["C", 0.5, 0.5, 0.1685], ["C", 0.6667, 0.8333, 0.1685], ["C", 0.5, 1.0, 0.1685], ["C", 0.6667, 0.3333, 0.1685], ["C", 0.8333, 0.6667, 0.1685], ["C", 0.8333, 0.1667, 0.1685], ["Si", 1.0, 0.5, 0.2075], ["Si", 0.1667, 0.8333, 0.2075], ["Si", 0.0, 0.0, 0.2075], ["Si", 0.1667, 0.3333, 0.2075], ["Si", 0.3333, 0.6667, 0.2075], ["Si", 0.3333, 0.1667, 0.2075], ["Si", 0.5, 0.5, 0.2075], ["Si", 0.6667, 0.8333, 0.2075], ["Si", 0.5, 1.0, 0.2075], ["Si", 0.6667, 0.3333, 0.2075], ["Si", 0.8333, 0.6667, 0.2075], ["Si", 0.8333, 0.1667, 0.2075], ["C", 0.1667, 0.6667, 0.2205], ["C", 0.3333, 0.0, 0.2205], ["C", 0.1667, 0.1667, 0.2205], ["C", 0.3333, 0.5, 0.2205], ["C", 0.5, 0.8333, 0.2205], ["C", 0.5, 0.3333, 0.2205], ["C", 0.6667, 0.6667, 0.2205], ["C", 0.8333, 0.0, 0.2205], ["C", 0.6667, 0.1667, 0.2205], ["C", 0.8333, 0.5, 0.2205], ["C", 0.0, 0.8333, 0.2205], ["C", 0.0, 0.3333, 0.2205], ["H", 0.1667, 0.6667, 0.2425], ["H", 0.3333, 0.0, 0.2425], ["H", 0.1667, 0.1667, 0.2425], ["H", 0.3333, 0.5, 0.2425], ["H", 0.5, 0.8333, 0.2425], ["H", 0.5, 0.3333, 0.2425], ["H", 0.6667, 0.6667, 0.2425], ["H", 0.8333, 0.0, 0.2425], ["H", 0.6667, 0.1667, 0.2425], ["H", 0.8333, 0.5, 0.2425], ["H", 0.0, 0.8333, 0.2425], ["H", 0.0, 0.3333, 0.2425], ["O", 0.5628, 0.4318, 0.7951], ["Mg", 0.8342, 0.0059, 0.951], ["Mg", 0.9397, 0.7458, 0.744], ["O", 0.261, 0.8451, 0.6656], ["Ca", 0.9708, 0.1604, 0.8915], ["O", 0.8644, 0.4781, 0.861], ["O", 0.119, 0.8362, 0.7628], ["Mg", 0.051, 0.5918, 0.7048], ["O", 0.8174, 0.9656, 0.6531], ["O", 0.0066, 0.4985, 0.6], ["O", 0.8729, 0.9594, 0.9151], ["O", 0.6516, 0.246, 0.7611], ["O", 0.0281, 0.145, 0.711], ["Ca", 0.338, 0.6956, 0.8066], ["Ca", 0.0397, 0.3079, 0.7984], ["Mg", 0.3813, 0.3862, 0.7742], ["Ca", 0.1626, 0.4654, 0.628], ["O", 0.1975, 0.2563, 0.9104], ["Mg", 0.9288, 0.6193, 0.8318], ["Mg", 0.9967, 0.0594, 0.6752], ["O", 0.4365, 0.7085, 0.652], ["Mg", 0.0463, 0.7796, 0.6678], ["O", 0.2071, 0.6311, 0.9117], ["O", 0.3334, 0.6688, 0.9668], ["O", 0.8425, 0.6495, 0.6528], ["O", 0.1652, 0.5376, 0.7792], ["Mg", 0.9156, 0.1165, 0.624], ["Ca", 0.0387, 0.4774, 0.8848], ["O", 0.7123, 0.1094, 0.8286], ["O", 0.5719, 0.7179, 0.7947], ["Ca", 0.1645, 0.0372, 0.7862], ["Ca", 0.3283, 0.5039, 0.9363], ["Ca", 0.9441, 0.2893, 0.6848], ["O", 0.8773, 0.2892, 0.9086], ["Mg", 0.8514, 0.3112, 0.8403], ["O", 0.8335, 0.1667, 0.9672], ["O", 0.5044, 0.0012, 0.5989], ["O", 0.062, 0.2405, 0.6512], ["O", 0.3312, 0.658, 0.5981], ["Ca", 0.7953, 0.9209, 0.8157], ["Mg", 0.8017, 0.3971, 0.7375], ["Ca", 0.853, 0.8179, 0.6255], ["O", 0.037, 0.309, 0.8503], ["Mg", 0.7292, 0.4048, 0.7881], ["O", 0.6796, 0.3373, 0.9647], ["Ca", 0.5159, 0.7424, 0.7476], ["Mg", 0.6095, 0.974, 0.8577], ["Ca", 0.4926, 0.1551, 0.9419], ["Mg", 0.507, 0.821, 0.9486], ["O", 0.6725, 0.3405, 0.5998], ["O", 0.5013, 0.9848, 0.9656], ["O", 0.9791, 0.4115, 0.7241], ["Mg", 0.25, 0.3962, 0.8452], ["O", 0.4378, 0.3807, 0.8576], ["O", 0.169, 0.3383, 0.9665], ["Mg", 0.6591, 0.1647, 0.6175], ["Mg", 0.2157, 0.2473, 0.7284], ["Mg", 0.1655, 0.6641, 0.9489], ["O", 0.6734, 0.8185, 0.5987], ["O", 0.142, 0.8314, 0.5986], ["Ca", 0.3157, 0.8345, 0.6221], ["O", 0.4107, 0.9037, 0.8647], ["O", 0.2602, 0.3183, 0.808], ["O", 0.4343, 0.871, 0.7714], ["Mg", 0.2804, 0.9124, 0.8392], ["Mg", 0.8571, 0.3299, 0.9466], ["O", 0.0044, 0.0069, 0.9664], ["Ca", 0.5714, 0.6273, 0.8376], ["Mg", 0.6547, 0.5069, 0.9441], ["Mg", 0.288, 0.6862, 0.6775], ["Ca", 0.5477, 0.0732, 0.7937], ["O", 0.3261, 0.4494, 0.7402], ["O", 0.433, 0.0974, 0.7043], ["O", 0.3242, 0.1954, 0.7534], ["O", 0.6651, 0.3942, 0.709], ["O", 0.7568, 0.7491, 0.7442], ["O", 0.7237, 0.2231, 0.6562], ["Mg", 0.0507, 0.6363, 0.7841], ["Mg", 0.708, 0.6459, 0.7824], ["O", 0.169, 0.3183, 0.5981], ["Mg", 0.1698, 0.1787, 0.949], ["O", 0.4962, 0.5025, 0.9652], ["O", 0.9729, 0.7182, 0.7055], ["O", 0.9932, 0.013, 0.5992], ["O", 0.8149, 0.7071, 0.8183], ["Ca", 0.684, 0.4618, 0.883], ["O", 0.8971, 0.4346, 0.8078], ["O", 0.5077, 0.5054, 0.5997], ["O", 0.8216, 0.172, 0.5982], ["O", 0.255, 0.6764, 0.7166], ["O", 0.1505, 0.8236, 0.9641], ["O", 0.1066, 0.9819, 0.6602], ["O", 0.1349, 0.7399, 0.8215], ["O", 0.3579, 0.0845, 0.8167], ["Ca", 0.8444, 0.9985, 0.7409], ["O", 0.3482, 0.6026, 0.8503], ["O", 0.5106, 0.7441, 0.9127], ["O", 0.0016, 0.4996, 0.966], ["O", 0.6737, 0.8394, 0.9672], ["O", 0.6919, 0.8496, 0.8596], ["O", 0.5297, 0.3347, 0.9149], ["O", 0.3248, 0.1624, 0.9658], ["Ca", 0.1968, 0.1534, 0.6268], ["Mg", 0.7032, 0.7924, 0.8993], ["Mg", 0.3061, 0.0429, 0.6729], ["Ca", 0.6153, 0.9346, 0.6731], ["Ca", 0.866, 0.4718, 0.636], ["Mg", 0.3699, 0.2954, 0.8931], ["O", 0.4348, 0.231, 0.6516], ["Ca", 0.9512, 0.8096, 0.9372], ["Mg", 0.5819, 0.2511, 0.6794], ["O", 0.6436, 0.9136, 0.7153], ["Mg", 0.4188, 0.2863, 0.8222], ["Mg", 0.1812, 0.5077, 0.7413], ["Mg", 0.369, 0.7231, 0.8844], ["O", 0.7529, 0.6427, 0.9104], ["O", 0.9575, 0.0701, 0.7829], ["Ca", 0.3132, 0.894, 0.7366], ["Ca", 0.7363, 0.6246, 0.6983], ["O", 0.8527, 0.5614, 0.7628], ["Mg", 0.5056, 0.2353, 0.735], ["Mg", 0.5002, 0.6736, 0.6172], ["O", 0.3527, 0.1745, 0.5965], ["O", 0.818, 0.6508, 0.9669], ["Mg", 0.5021, 0.3341, 0.6167], ["O", 0.069, 0.5333, 0.6662]]}, "definitions": "The barrier for holes is the channel's valence edge less the insulator's, and that for electrons is the insulator's conduction edge less the channel's. By our own rule, the glass's valence edge passes over one filled level for every 20 anions, which in oxides usually puts it 0.2 to 0.7 eV under the highest, and with nitrogen can put it further. Its conduction edge passes over up to as many empty levels that are spread over fewer than ten atoms.", "run_times": ["r²SCAN and HSE06 on the channel's crystal (8 atoms): 8 s on 16 vCPUs (Intel Xeon).", "melt, quench and vibrations of the glass with PET-MAD, 6 runs (120 atoms): 1,305 to 1,945 s each on 4 vCPUs (AMD EPYC, Intel Xeon).", "r²SCAN relaxation of the glass in the DFT code, 6 runs (120 atoms): 197 to 710 s each on 16 vCPUs (Intel Xeon).", "levels of the glass in the DFT code, once with HSE06 and twice with dielectric-dependent PBE0, 6 runs (120 atoms): 541 to 1,906 s each on 16 vCPUs (Intel Xeon).", "melt and quench of the insulator on the channel with PET-MAD, 10 runs (294 atoms): 985 to 1,802 s each on 16 vCPUs (AMD EPYC, Intel Xeon).", "r²SCAN relaxation of the stack in the DFT code, 10 runs (390 atoms): 245 to 599 s each on 16 vCPUs (Intel Xeon)."]}